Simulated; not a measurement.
{"material": "Ti₂Cu₃ on InAlP₂(001)", "family": "metallic compounds on III–V and II–VI semiconductors", "design": {"semiconductor": "InAlP2", "face": "(001)", "contact": "Ti2Cu3"}, "name": "Ti₂Cu₃ on InAlP₂(001)", "semiconductor": "InAlP2", "semiconductor_face": "(001)", "contact": "Ti2Cu3", "contact_structure": "relaxed from COD 1525232", "contact_space_group": "P4/nmm", "spin": "none, so any magnetic order is left out", "terminating_element": null, "segregated_element": null, "method": "Periodic cells of alternating semiconductor and contact, each with two interfaces and its own orientation of the contact, which takes the strain. The learned potential PET-MAD chose each cell's endings and arrangement. Our DFT code then relaxed all but the semiconductor's middle in r²SCAN (PAW, 480 eV). A barrier joins r²SCAN's Fermi level to the bulk's HSE06 band edges through the electrostatic potential in that middle, with spin–orbit coupling in the valence edge. It and the interface energy are means of the cell's two interfaces. The interface energy is against the bulk semiconductor and the strained contact, whose strain energy is the learned potential's, at the chemical potentials given, which are in the middle of any range that is left free, and against the pure element for any added atoms. That with no reservoir has each cell at the potentials that favour it least, of those that the two crystals allow with the difference between the two mixed elements held as given. A relaxation has settled once its forces are under 0.12 eV/Å and the next step promises under 0.03 eV, or once they are under 0.35 eV/Å and two steps have gained under 0.03 eV.", "check_against_measurements": {"summary": "This method failed its comparison with measurements on such contacts. Against 47 published barriers of cleanly laid contacts on III–V crystals, nearly all pure metals and two on an antimony-covered face, it was 0.30 eV off (root mean square), and 0.19 eV too low on average. The difference between two contacts on one crystal was 0.22 eV off, which is worse than the 0.17 eV of predicting none, though the difference between two semiconductors under one metal did beat that. These compounds, the ordered alloys and interface energies are unchecked. So these values are this method's, and aren't known to be a real contact's.", "properties": {}}, "notes": ["every interface is clean and at 0 K; the search lets the outer 3 to 4 Å of each crystal mix, which for a reactive metal can take up most or all of the contact, as that may be only 11 Å thick", "the search is short and can miss the lowest arrangement, and the barriers have no image lowering or band bending", "the k-mesh is shifted to leave out the zone's centre, so states at a band's very edge aren't sampled; a negative barrier means that the Fermi level lies in the band, and its size is rough", "VASP supplied the band edges' small steps from the k-mesh to the true extrema, and the spin–orbit shift", "the two mixed elements' chemical potentials differ as the energies of formation of InP and AlP do, or as nearly as the contact allows", "InAlP₂ is an ordered crystal, which stands for the alloy with equal parts"], "caution": "Some of these results are doubtful; see the notes after them.", "electron_barrier_eV": 0.9, "hole_barrier_eV": 1.33, "hse06_band_gap_eV": 2.23, "interface_energy_J_per_m2": -0.61, "interface_energy_with_no_reservoir_J_per_m2": -0.07, "values_are": "means over the cells", "cells_without_a_result": 0, "barrier_standard_error_eV": 0.14, "barrier_standard_error_is": "from the difference between a cell's two interfaces", "chemical_potentials_against_the_elements_eV": {"In": -0.36, "Al": -1.1, "P": -0.36, "Ti": -0.16, "Cu": -0.11}, "cells": [{"contact_face": "(001)", "contact_strains_percent": [1.6, 1.6], "area_angstrom2": 80.5, "formula": "Al20Cu48In20P47Ti49", "electron_barrier_eV": 0.94, "hole_barrier_eV": 1.3, "interface_energy_J_per_m2": -0.74, "rough_electron_barriers_at_the_semiconductors_upper_and_lower_faces_from_the_field_in_its_middle_eV": [1.14, 0.73], "k_mesh": [4, 4, 1], "largest_force_eV_per_angstrom": 0.117, "relaxation_settled": true, "thickest_mixed_layer_angstrom": 2.0, "contact_atoms": 97, "contact_atoms_over_3.6_angstrom_from_the_semiconductors": 68, "structure_from_the_learned_potential": {"lattice_angstrom": [[4.012, 8.024, 0.0], [-8.024, 4.012, 0.0], [-2.961, 1.655, 40.874]], "species": ["Cu", "Cu", "Cu", "Cu", "Cu", "Cu", "Cu", "Cu", "Ti", "Ti", "Ti", "Ti", "Ti", "Ti", "Ti", "Ti", "Ti", "Ti", "Ti", "Ti", "Ti", "Ti", "Ti", "Ti", "P", "P", "P", "P", "P", "P", "In", "In", "Ti", "In", "In", "In", "P", "P", "P", "P", "P", "Al", "Al", "Al", "Al", "Al", "P", "P", "P", "P", "P", "In", "In", "In", "In", "In", "P", "P", "P", "P", "P", "Al", "Al", "Al", "Al", "Al", "P", "P", "P", "P", "P", "In", "In", "In", "In", "In", "P", "P", "P", "P", "P", "Al", "Al", "Al", "Al", "Al", "P", "P", "P", "P", "P", "In", "In", "In", "In", "In", "P", "P", "P", "P", "P", "Al", "Al", "Al", "Al", "Al", "P", "P", "P", "P", "P", "P", "Ti", "Ti", "Ti", "Ti", "Ti", "Ti", "Ti", "Ti", "Ti", "Ti", "Ti", "Ti", "Ti", "Ti", "Ti", "Ti", "Cu", "Cu", "Cu", "Cu", "Cu", "Cu", "Cu", "Cu", "Cu", "Cu", "Cu", "Cu", "Cu", "Cu", "Cu", "Cu", "Ti", "Ti", "Ti", "Ti", "Ti", "Ti", "Ti", "Ti", "Cu", "Cu", "Cu", "Cu", "Cu", "Cu", "Cu", "Cu", "Cu", "Cu", "Cu", "Cu", "Cu", "Cu", "Cu", "Cu", "Ti", "Ti", "Ti", "Ti", "Ti", "Ti", "Ti", "Ti", "Cu", "Cu", "Cu", "Cu", "Cu", "Cu", "Cu", "Cu"], "cartesian_positions_angstrom": [[0.33, 8.995, -15.846], [-2.71, 8.004, -15.839], [-1.706, 4.962, -15.815], [-4.678, 4.034, -15.807], [1.336, 5.971, -15.81], [-3.732, 11.03, -15.806], [-0.689, 1.945, -15.786], [-5.685, 6.985, -15.785], [-1.68, 10.013, -14.528], [-0.688, 7.009, -14.525], [0.311, 3.967, -14.422], [-2.72, 2.945, -14.424], [-4.678, 9.005, -14.415], [-3.669, 6.022, -14.388], [-6.697, 4.972, -14.381], [2.284, 7.98, -14.374], [-1.691, 4.976, -12.812], [0.242, 8.97, -12.757], [-3.681, 11.004, -12.742], [-4.713, 3.955, -12.7], [1.251, 5.999, -12.698], [-2.56, 8.081, -12.693], [-0.711, 1.945, -12.673], [-5.688, 6.966, -12.624], [-4.674, 9.017, -11.909], [-2.738, 3.003, -11.861], [0.256, 4.007, -11.844], [-3.589, 6.018, -11.799], [-6.702, 4.909, -11.756], [2.262, 7.94, -11.704], [-1.015, 6.833, -10.604], [-1.712, 9.927, -10.412], [-3.849, 7.8, -9.957], [-2.003, 1.745, -9.711], [-6.225, 6.514, -9.69], [1.998, 5.772, -9.612], [-3.74, 9.93, -8.417], [-3.896, 6.061, -8.33], [-0.096, 10.016, -8.349], [-0.12, 6.065, -8.27], [-0.055, 1.972, -8.148], [-4.008, 4.034, -7.082], [-0.006, 8.049, -6.979], [-3.948, 11.923, -7.003], [-0.083, 4.045, -6.956], [-3.979, 8.0, -6.935], [-5.975, 4.003, -5.72], [1.981, 4.031, -5.725], [2.041, 8.003, -5.732], [-2.068, 4.019, -5.691], [-1.983, 8.025, -5.66], [-2.006, 10.03, -4.14], [-6.018, 6.018, -4.14], [2.006, 6.018, -4.14], [-2.006, 2.006, -4.14], [-2.006, 6.018, -4.14], [0.0, 10.03, -2.588], [-4.012, 6.018, -2.588], [-4.012, 10.03, -2.588], [0.0, 2.006, -2.588], [0.0, 6.018, -2.588], [-4.012, 4.012, -1.294], [-4.012, 8.024, -1.294], [0.0, 0.0, -1.294], [0.0, 4.012, -1.294], [0.0, 8.024, -1.294], [-6.018, 4.012, 0.0], [2.006, 4.012, 0.0], [2.006, 8.024, 0.0], [-2.006, 4.012, 0.0], [-2.006, 8.024, 0.0], [-2.006, 10.03, 1.552], [-6.018, 6.018, 1.552], [2.006, 6.018, 1.552], [-2.006, 2.006, 1.552], [-2.006, 6.018, 1.552], [0.0, 10.03, 3.104], [-4.012, 6.018, 3.104], [-4.012, 10.03, 3.104], [0.0, 2.006, 3.104], [0.0, 6.018, 3.104], [-4.012, 4.012, 4.398], [-4.012, 8.024, 4.398], [0.0, 0.0, 4.398], [0.0, 4.012, 4.398], [0.0, 8.024, 4.398], [-6.023, 3.947, 5.683], [2.018, 4.048, 5.698], [2.006, 8.049, 5.677], [-2.009, 4.0, 5.726], [-2.009, 7.998, 5.697], [-6.009, 5.992, 7.16], [2.081, 6.085, 7.252], [-2.039, 6.014, 7.283], [-2.046, 1.985, 7.287], [-2.051, 9.972, 7.282], [0.042, 6.041, 8.767], [0.025, 1.894, 8.743], [-4.072, 5.997, 8.812], [-4.064, 2.055, 8.877], [-4.003, 10.017, 8.948], [0.487, 3.94, 9.867], [-4.833, 7.98, 10.04], [-0.059, 8.033, 10.084], [-7.277, 4.025, 10.129], [-4.502, 4.068, 10.208], [-1.682, 7.72, 11.844], [-0.699, 4.608, 11.867], [1.383, 8.683, 11.92], [2.458, 5.734, 11.962], [-4.564, 6.536, 12.01], [0.311, 1.59, 12.014], [1.427, 3.622, 12.586], [-5.672, 4.51, 12.716], [0.363, 6.644, 12.799], [-0.669, 9.777, 12.814], [-2.619, 5.591, 12.84], [-1.7, 2.644, 12.846], [-3.625, 8.68, 12.852], [3.389, 7.649, 12.938], [-1.617, 7.684, 14.483], [-0.618, 4.611, 14.485], [1.313, 8.674, 14.512], [-4.631, 6.612, 14.531], [2.374, 5.619, 14.538], [0.382, 1.614, 14.549], [-3.662, 3.637, 14.617], [-2.624, 10.658, 14.619], [0.356, 6.636, 15.894], [-2.596, 5.663, 15.902], [1.384, 3.613, 15.906], [-1.625, 2.62, 15.912], [-3.645, 8.615, 15.914], [3.337, 7.659, 15.92], [-5.658, 4.657, 15.948], [-0.64, 9.648, 15.951], [2.372, 5.634, 17.172], [-4.632, 6.629, 17.18], [-1.632, 7.651, 17.174], [-0.622, 4.623, 17.159], [0.361, 1.623, 17.188], [-2.662, 10.657, 17.201], [-3.637, 3.645, 17.199], [1.355, 8.65, 17.18], [0.365, 6.639, 18.501], [1.376, 3.627, 18.506], [-3.647, 8.643, 18.511], [-2.629, 5.639, 18.51], [-1.641, 2.63, 18.516], [3.362, 7.649, 18.517], [-5.654, 4.635, 18.529], [-0.644, 9.658, 18.528], [2.372, 5.639, 19.857], [-4.64, 6.636, 19.865], [-1.638, 7.641, 19.865], [-0.626, 4.632, 19.863], [0.366, 1.632, 19.87], [-2.656, 10.653, 19.867], [-3.641, 3.635, 19.876], [1.36, 8.65, 19.868], [0.363, 6.641, 21.108], [1.374, 3.634, 21.109], [-3.647, 8.639, 21.106], [-2.636, 5.629, 21.116], [-1.64, 2.633, 21.119], [3.367, 7.658, 21.11], [-5.652, 4.633, 21.117], [-0.644, 9.651, 21.117], [2.372, 5.645, 22.452], [-4.648, 6.633, 22.464], [-1.644, 7.637, 22.467], [-0.634, 4.634, 22.478], [0.369, 1.637, 22.471], [-2.653, 10.653, 22.454], [-3.649, 3.626, 22.484], [1.359, 8.654, 22.47], [0.366, 6.642, 23.797], [1.382, 3.646, 23.798], [-3.65, 8.635, 23.779], [-2.643, 5.623, 23.81], [-1.636, 2.632, 23.817], [3.37, 7.667, 23.782], [-5.652, 4.628, 23.796], [-0.652, 9.642, 23.802]]}, "structure_relaxed_in_r2scan": {"lattice_angstrom": [[4.012, 8.024, 0.0], [-8.024, 4.012, 0.0], [-2.964, 1.659, 40.889]], "species": ["Cu", "Cu", "Cu", "Cu", "Cu", "Cu", "Cu", "Cu", "Ti", "Ti", "Ti", "Ti", "Ti", "Ti", "Ti", "Ti", "Ti", "Ti", "Ti", "Ti", "Ti", "Ti", "Ti", "Ti", "P", "P", "P", "P", "P", "P", "In", "In", "Ti", "In", "In", "In", "P", "P", "P", "P", "P", "Al", "Al", "Al", "Al", "Al", "P", "P", "P", "P", "P", "In", "In", "In", "In", "In", "P", "P", "P", "P", "P", "Al", "Al", "Al", "Al", "Al", "P", "P", "P", "P", "P", "In", "In", "In", "In", "In", "P", "P", "P", "P", "P", "Al", "Al", "Al", "Al", "Al", "P", "P", "P", "P", "P", "In", "In", "In", "In", "In", "P", "P", "P", "P", "P", "Al", "Al", "Al", "Al", "Al", "P", "P", "P", "P", "P", "P", "Ti", "Ti", "Ti", "Ti", "Ti", "Ti", "Ti", "Ti", "Ti", "Ti", "Ti", "Ti", "Ti", "Ti", "Ti", "Ti", "Cu", "Cu", "Cu", "Cu", "Cu", "Cu", "Cu", "Cu", "Cu", "Cu", "Cu", "Cu", "Cu", "Cu", "Cu", "Cu", "Ti", "Ti", "Ti", "Ti", "Ti", "Ti", "Ti", "Ti", "Cu", "Cu", "Cu", "Cu", "Cu", "Cu", "Cu", "Cu", "Cu", "Cu", "Cu", "Cu", "Cu", "Cu", "Cu", "Cu", "Ti", "Ti", "Ti", "Ti", "Ti", "Ti", "Ti", "Ti", "Cu", "Cu", "Cu", "Cu", "Cu", "Cu", "Cu", "Cu"], "cartesian_positions_angstrom": [[0.332, 8.989, -15.837], [-2.713, 7.994, -15.835], [-1.704, 4.94, -15.807], [-4.669, 4.022, -15.802], [1.349, 5.978, -15.806], [-3.736, 11.029, -15.799], [-0.692, 1.945, -15.772], [-5.67, 6.978, -15.778], [-1.681, 10.006, -14.53], [-0.684, 6.996, -14.526], [0.328, 3.968, -14.424], [-2.712, 2.936, -14.412], [-4.674, 9.005, -14.417], [-3.666, 6.005, -14.398], [-6.698, 4.968, -14.378], [2.292, 7.984, -14.368], [-1.668, 4.979, -12.811], [0.204, 8.95, -12.736], [-3.661, 11.01, -12.702], [-4.723, 3.957, -12.707], [1.251, 5.99, -12.728], [-2.554, 8.052, -12.73], [-0.702, 1.943, -12.687], [-5.681, 6.957, -12.625], [-4.65, 9.002, -11.921], [-2.758, 2.976, -11.841], [0.279, 4.025, -11.817], [-3.581, 6.017, -11.811], [-6.686, 4.916, -11.739], [2.215, 7.919, -11.617], [-1.062, 6.91, -10.578], [-1.714, 9.959, -10.408], [-3.892, 7.805, -9.948], [-2.012, 1.752, -9.706], [-6.225, 6.522, -9.655], [2.026, 5.636, -9.549], [-3.693, 9.935, -8.386], [-3.835, 6.046, -8.331], [-0.098, 10.027, -8.348], [-0.112, 6.088, -8.32], [-0.07, 1.969, -8.143], [-4.016, 4.035, -7.067], [-0.012, 8.056, -6.994], [-3.966, 11.921, -6.998], [-0.085, 4.051, -6.972], [-3.966, 7.984, -6.943], [-5.99, 4.008, -5.71], [1.985, 4.031, -5.731], [2.023, 8.006, -5.724], [-2.063, 4.02, -5.687], [-1.982, 8.024, -5.653], [-2.006, 10.03, -4.14], [-6.018, 6.018, -4.14], [2.006, 6.018, -4.14], [-2.006, 2.006, -4.14], [-2.006, 6.018, -4.14], [0.0, 10.03, -2.588], [-4.012, 6.018, -2.588], [-4.012, 10.03, -2.588], [0.0, 2.006, -2.588], [0.0, 6.018, -2.588], [-4.012, 4.012, -1.294], [-4.012, 8.024, -1.294], [0.0, 0.0, -1.294], [0.0, 4.012, -1.294], [0.0, 8.024, -1.294], [-6.018, 4.012, 0.0], [2.006, 4.012, 0.0], [2.006, 8.024, 0.0], [-2.006, 4.012, 0.0], [-2.006, 8.024, 0.0], [-2.006, 10.03, 1.552], [-6.018, 6.018, 1.552], [2.006, 6.018, 1.552], [-2.006, 2.006, 1.552], [-2.006, 6.018, 1.552], [0.0, 10.03, 3.104], [-4.012, 6.018, 3.104], [-4.012, 10.03, 3.104], [0.0, 2.006, 3.104], [0.0, 6.018, 3.104], [-4.012, 4.012, 4.398], [-4.012, 8.024, 4.398], [0.0, 0.0, 4.398], [0.0, 4.012, 4.398], [0.0, 8.024, 4.398], [-6.022, 3.962, 5.677], [2.021, 4.07, 5.702], [2.007, 8.066, 5.67], [-2.007, 4.016, 5.72], [-2.007, 8.012, 5.693], [-5.99, 6.005, 7.157], [2.105, 6.117, 7.262], [-2.025, 6.03, 7.283], [-2.034, 2.002, 7.284], [-2.045, 9.987, 7.28], [0.057, 6.093, 8.76], [0.036, 1.932, 8.732], [-4.053, 6.033, 8.813], [-4.05, 2.086, 8.863], [-3.979, 10.042, 8.962], [0.505, 3.986, 9.839], [-4.842, 8.007, 10.066], [-0.079, 8.079, 10.074], [-7.252, 4.066, 10.108], [-4.49, 4.099, 10.202], [-1.687, 7.726, 11.826], [-0.717, 4.596, 11.819], [1.346, 8.679, 11.908], [2.449, 5.709, 11.938], [-4.593, 6.521, 11.998], [0.322, 1.53, 12.0], [1.39, 3.615, 12.609], [-5.658, 4.494, 12.755], [0.35, 6.615, 12.808], [-0.702, 9.776, 12.819], [-2.624, 5.587, 12.81], [-1.707, 2.626, 12.805], [-3.632, 8.69, 12.855], [3.37, 7.612, 12.967], [-1.627, 7.665, 14.487], [-0.621, 4.584, 14.469], [1.301, 8.66, 14.512], [-4.64, 6.599, 14.502], [2.358, 5.59, 14.526], [0.376, 1.596, 14.525], [-3.672, 3.631, 14.603], [-2.639, 10.655, 14.617], [0.347, 6.618, 15.876], [-2.595, 5.648, 15.888], [1.382, 3.589, 15.895], [-1.632, 2.606, 15.9], [-3.65, 8.603, 15.902], [3.314, 7.649, 15.907], [-5.664, 4.649, 15.943], [-0.652, 9.643, 15.941], [2.369, 5.627, 17.16], [-4.622, 6.614, 17.158], [-1.633, 7.646, 17.154], [-0.621, 4.61, 17.14], [0.353, 1.606, 17.168], [-2.679, 10.651, 17.191], [-3.64, 3.638, 17.182], [1.337, 8.643, 17.162], [0.362, 6.631, 18.488], [1.382, 3.614, 18.492], [-3.648, 8.633, 18.502], [-2.621, 5.631, 18.5], [-1.642, 2.619, 18.507], [3.35, 7.647, 18.51], [-5.658, 4.629, 18.519], [-0.654, 9.657, 18.518], [2.371, 5.634, 19.865], [-4.634, 6.62, 19.873], [-1.638, 7.641, 19.873], [-0.619, 4.617, 19.872], [0.365, 1.628, 19.878], [-2.672, 10.652, 19.878], [-3.642, 3.634, 19.886], [1.344, 8.649, 19.877], [0.363, 6.635, 21.103], [1.388, 3.626, 21.104], [-3.65, 8.632, 21.103], [-2.623, 5.625, 21.112], [-1.642, 2.626, 21.117], [3.355, 7.661, 21.108], [-5.655, 4.624, 21.115], [-0.656, 9.658, 21.116], [2.37, 5.642, 22.46], [-4.642, 6.621, 22.473], [-1.639, 7.638, 22.476], [-0.624, 4.626, 22.488], [0.371, 1.635, 22.481], [-2.66, 10.65, 22.468], [-3.647, 3.626, 22.497], [1.351, 8.655, 22.481], [0.365, 6.638, 23.826], [1.392, 3.64, 23.823], [-3.655, 8.626, 23.793], [-2.632, 5.622, 23.836], [-1.638, 2.631, 23.846], [3.362, 7.667, 23.8], [-5.656, 4.618, 23.827], [-0.657, 9.652, 23.834]]}}, {"contact_face": "(001)", "contact_strains_percent": [6.1, -6.7], "area_angstrom2": 96.6, "formula": "Al24Cu60In24P57Ti61", "electron_barrier_eV": 0.86, "hole_barrier_eV": 1.37, "interface_energy_J_per_m2": -0.49, "rough_electron_barriers_at_the_semiconductors_upper_and_lower_faces_from_the_field_in_its_middle_eV": [0.68, 1.04], "depth_of_the_deepest_atom_whose_bonding_differs_from_the_bulks_angstrom": 3.8, "k_mesh": [4, 4, 1], "largest_force_eV_per_angstrom": 0.083, "relaxation_settled": true, "thickest_mixed_layer_angstrom": 3.0, "contact_atoms": 121, "contact_atoms_over_3.6_angstrom_from_the_semiconductors": 81, "structure_from_the_learned_potential": {"lattice_angstrom": [[4.012, 8.024, 0.0], [-8.024, 8.024, 0.0], [1.874, 2.941, 40.911]], "species": ["Cu", "Cu", "Cu", "Cu", "Cu", "Cu", "Cu", "Cu", "Cu", "Cu", "Ti", "Ti", "Ti", "Ti", "Ti", "Ti", "Ti", "Ti", "Ti", "Ti", "Ti", "Ti", "Ti", "Ti", "Ti", "Ti", "Ti", "Ti", "Ti", "Ti", "P", "P", "P", "P", "P", "P", "P", "P", "In", "In", "In", "In", "In", "In", "P", "P", "P", "P", "P", "P", "Al", "Al", "Al", "Al", "Al", "Al", "P", "P", "P", "P", "P", "P", "In", "In", "In", "In", "In", "In", "P", "P", "P", "P", "P", "P", "Al", "Al", "Al", "Al", "Al", "Al", "P", "P", "P", "P", "P", "P", "In", "In", "In", "In", "In", "In", "P", "P", "P", "P", "P", "P", "Al", "Al", "Al", "Al", "Al", "Al", "P", "P", "P", "P", "P", "P", "In", "In", "In", "In", "In", "In", "P", "P", "P", "P", "P", "P", "Al", "Ti", "Al", "Al", "Al", "Ti", "Al", "Al", "P", "P", "P", "P", "P", "P", "Ti", "Ti", "Ti", "Ti", "Ti", "Ti", "Ti", "Ti", "Ti", "P", "Ti", "Ti", "Ti", "Ti", "Ti", "Ti", "Ti", "Ti", "Ti", "Ti", "Cu", "Cu", "Cu", "Cu", "Cu", "Cu", "Cu", "Cu", "Cu", "Cu", "Cu", "Cu", "Cu", "Cu", "Cu", "Cu", "Cu", "Cu", "Cu", "Cu", "Ti", "Ti", "Ti", "Ti", "Ti", "Ti", "Ti", "Ti", "Ti", "Ti", "Cu", "Cu", "Cu", "Cu", "Cu", "Cu", "Cu", "Cu", "Cu", "Cu", "Cu", "Cu", "Cu", "Cu", "Cu", "Cu", "Cu", "Cu", "Cu", "Cu", "Ti", "Ti", "Ti", "Ti", "Ti", "Ti", "Ti", "Ti", "Ti", "Ti", "Cu", "Cu", "Cu", "Cu", "Cu", "Cu", "Cu", "Cu", "Cu", "Cu"], "cartesian_positions_angstrom": [[-3.341, 7.84, -15.907], [-0.62, 8.491, -15.897], [-2.621, 4.436, -15.866], [-1.334, 11.882, -15.872], [0.158, 5.172, -15.841], [-4.413, 10.611, -15.852], [-6.382, 6.609, -15.823], [2.142, 9.188, -15.82], [-7.077, 9.924, -15.798], [-5.118, 13.963, -15.802], [-2.424, 9.745, -14.56], [-1.638, 6.466, -14.583], [-4.398, 5.737, -14.452], [0.338, 10.456, -14.47], [-3.31, 12.749, -14.391], [-0.842, 3.165, -14.419], [-5.239, 8.716, -14.358], [-8.092, 7.95, -14.386], [1.1, 7.21, -14.395], [-6.079, 11.961, -14.389], [-2.609, 4.402, -12.776], [-1.456, 11.693, -12.77], [-4.167, 10.755, -12.696], [-0.807, 8.497, -12.681], [0.041, 5.228, -12.733], [-3.278, 7.616, -12.691], [-5.138, 14.016, -12.64], [-7.031, 9.947, -12.667], [2.103, 9.208, -12.617], [-6.242, 6.775, -12.588], [0.254, 10.47, -11.88], [-4.32, 5.624, -11.884], [-3.282, 12.78, -11.754], [-5.11, 8.747, -11.718], [-0.834, 3.197, -11.806], [-8.1, 7.981, -11.775], [0.956, 7.233, -11.78], [-6.097, 11.991, -11.699], [-2.041, 9.613, -10.173], [-1.952, 6.417, -10.228], [-6.021, 6.324, -9.749], [1.995, 9.702, -9.765], [-6.027, 10.182, -9.675], [2.036, 5.904, -9.707], [-3.892, 10.058, -8.348], [-0.112, 10.004, -8.356], [-0.104, 6.008, -8.37], [-3.889, 6.056, -8.376], [-3.983, 14.056, -8.168], [-0.035, 2.003, -8.19], [0.006, 12.048, -7.081], [-3.974, 8.023, -7.026], [-0.03, 8.025, -7.027], [-3.959, 12.013, -6.96], [-0.045, 4.056, -6.979], [0.004, 0.01, -6.886], [-1.958, 12.04, -5.7], [-5.972, 8.026, -5.694], [2.006, 4.011, -5.723], [1.968, 8.023, -5.694], [-2.04, 4.009, -5.704], [-2.001, 8.022, -5.694], [-2.006, 10.03, -4.14], [-6.018, 6.018, -4.14], [-6.018, 10.03, -4.14], [2.006, 6.018, -4.14], [2.006, 10.03, -4.14], [-2.006, 6.018, -4.14], [0.0, 10.03, -2.588], [-4.012, 6.018, -2.588], [-4.012, 10.03, -2.588], [-4.012, 14.041, -2.588], [0.0, 2.006, -2.588], [0.0, 6.018, -2.588], [0.0, 12.035, -1.294], [-4.012, 8.024, -1.294], [-4.012, 12.035, -1.294], [0.0, 0.0, -1.294], [0.0, 4.012, -1.294], [0.0, 8.024, -1.294], [-2.006, 12.035, 0.0], [-6.018, 8.024, 0.0], [2.006, 4.012, 0.0], [2.006, 8.024, 0.0], [-2.006, 4.012, 0.0], [-2.006, 8.024, 0.0], [-2.006, 10.03, 1.552], [-6.018, 6.018, 1.552], [-6.018, 10.03, 1.552], [2.006, 6.018, 1.552], [2.006, 10.03, 1.552], [-2.006, 6.018, 1.552], [0.0, 10.03, 3.104], [-4.012, 6.018, 3.104], [-4.012, 10.03, 3.104], [-4.012, 14.041, 3.104], [0.0, 2.006, 3.104], [0.0, 6.018, 3.104], [0.0, 12.035, 4.398], [-4.012, 8.024, 4.398], [-4.012, 12.035, 4.398], [0.0, 0.0, 4.398], [0.0, 4.012, 4.398], [0.0, 8.024, 4.398], [-2.041, 11.942, 5.751], [-6.008, 8.133, 5.766], [2.001, 3.946, 5.719], [2.032, 8.13, 5.674], [-1.977, 3.892, 5.668], [-2.03, 8.083, 5.661], [-2.133, 5.98, 6.966], [1.983, 6.064, 7.082], [-2.169, 14.042, 7.151], [-1.622, 2.02, 7.386], [-2.115, 9.94, 7.423], [-5.63, 10.124, 7.559], [0.185, 9.767, 8.6], [-0.138, 5.928, 8.609], [-4.083, 5.552, 8.66], [-4.149, 14.296, 8.778], [0.086, 2.227, 9.5], [-3.328, 9.068, 9.693], [0.628, 7.819, 9.82], [-2.214, 6.918, 9.93], [-4.967, 7.38, 9.925], [-0.134, 11.58, 9.998], [-7.569, 7.998, 10.354], [-5.534, 10.077, 10.462], [0.271, 4.438, 10.436], [-4.976, 12.887, 10.578], [2.208, 8.067, 11.581], [-1.646, 10.694, 11.681], [-2.508, 3.414, 11.69], [-0.695, 7.427, 11.737], [-2.603, 13.64, 11.726], [-3.674, 6.549, 11.815], [-0.474, 2.075, 12.175], [-2.702, 8.676, 12.355], [-5.698, 7.85, 12.542], [0.328, 9.461, 12.574], [1.172, 5.897, 12.578], [-1.625, 5.401, 12.604], [-3.704, 11.647, 12.605], [-0.58, 12.574, 12.689], [-4.277, 14.813, 12.869], [-6.18, 10.734, 12.95], [-2.621, 3.359, 14.281], [-1.592, 10.644, 14.279], [-0.733, 7.453, 14.286], [2.05, 8.203, 14.297], [-3.581, 6.705, 14.308], [-2.485, 13.585, 14.362], [0.086, 4.02, 14.4], [-4.486, 9.583, 14.406], [-7.256, 8.88, 14.504], [-5.294, 12.744, 14.531], [-1.715, 5.455, 15.699], [0.281, 9.474, 15.706], [-0.429, 12.76, 15.708], [-2.451, 8.774, 15.764], [1.006, 6.142, 15.76], [-4.286, 14.833, 15.802], [-3.526, 11.436, 15.832], [-5.559, 7.448, 15.82], [-0.983, 2.104, 15.87], [-6.253, 10.779, 15.986], [0.006, 4.136, 17.044], [2.006, 8.129, 17.013], [-0.713, 7.475, 16.982], [-2.719, 3.465, 16.992], [-1.421, 10.819, 16.994], [-4.533, 9.398, 17.072], [-3.44, 6.807, 16.986], [-2.554, 13.436, 17.028], [-5.269, 12.818, 17.104], [-7.285, 8.762, 17.115], [1.001, 6.134, 18.411], [-0.998, 2.115, 18.444], [0.29, 9.481, 18.381], [-1.727, 5.475, 18.382], [-0.475, 12.763, 18.367], [-3.502, 11.498, 18.426], [-2.466, 8.747, 18.396], [-5.505, 7.477, 18.435], [-4.276, 14.801, 18.439], [-6.278, 10.788, 18.497], [0.002, 4.127, 19.823], [2.01, 8.123, 19.81], [-0.715, 7.472, 19.8], [-2.731, 3.469, 19.793], [-1.412, 10.87, 19.796], [-4.554, 9.389, 19.841], [-3.42, 6.857, 19.803], [-2.557, 13.41, 19.818], [-5.267, 12.807, 19.83], [-7.276, 8.777, 19.838], [1.019, 6.113, 21.042], [-0.991, 2.108, 21.046], [0.281, 9.47, 21.017], [-1.728, 5.464, 21.025], [-0.422, 12.89, 21.009], [-3.564, 11.416, 21.04], [-2.418, 8.865, 21.027], [-5.567, 7.407, 21.051], [-4.263, 14.814, 21.052], [-6.268, 10.804, 21.074], [0.005, 4.114, 22.448], [2.019, 8.119, 22.43], [-0.72, 7.444, 22.42], [-2.737, 3.446, 22.404], [-1.483, 10.772, 22.41], [-4.501, 9.531, 22.469], [-3.488, 6.764, 22.424], [-2.505, 13.544, 22.446], [-5.26, 12.819, 22.456], [-7.272, 8.814, 22.458], [1.029, 6.102, 23.827], [-1.0, 2.102, 23.824], [0.271, 9.434, 23.76], [-1.75, 5.427, 23.793], [-0.442, 12.843, 23.768], [-3.535, 11.488, 23.832], [-2.429, 8.809, 23.796], [-5.552, 7.481, 23.836], [-4.252, 14.858, 23.832], [-6.256, 10.847, 23.844]]}, "structure_relaxed_in_r2scan": {"lattice_angstrom": [[4.012, 8.024, 0.0], [-8.024, 8.024, 0.0], [1.88, 2.944, 40.92]], "species": ["Cu", "Cu", "Cu", "Cu", "Cu", "Cu", "Cu", "Cu", "Cu", "Cu", "Ti", "Ti", "Ti", "Ti", "Ti", "Ti", "Ti", "Ti", "Ti", "Ti", "Ti", "Ti", "Ti", "Ti", "Ti", "Ti", "Ti", "Ti", "Ti", "Ti", "P", "P", "P", "P", "P", "P", "P", "P", "In", "In", "In", "In", "In", "In", "P", "P", "P", "P", "P", "P", "Al", "Al", "Al", "Al", "Al", "Al", "P", "P", "P", "P", "P", "P", "In", "In", "In", "In", "In", "In", "P", "P", "P", "P", "P", "P", "Al", "Al", "Al", "Al", "Al", "Al", "P", "P", "P", "P", "P", "P", "In", "In", "In", "In", "In", "In", "P", "P", "P", "P", "P", "P", "Al", "Al", "Al", "Al", "Al", "Al", "P", "P", "P", "P", "P", "P", "In", "In", "In", "In", "In", "In", "P", "P", "P", "P", "P", "P", "Al", "Ti", "Al", "Al", "Al", "Ti", "Al", "Al", "P", "P", "P", "P", "P", "P", "Ti", "Ti", "Ti", "Ti", "Ti", "Ti", "Ti", "Ti", "Ti", "P", "Ti", "Ti", "Ti", "Ti", "Ti", "Ti", "Ti", "Ti", "Ti", "Ti", "Cu", "Cu", "Cu", "Cu", "Cu", "Cu", "Cu", "Cu", "Cu", "Cu", "Cu", "Cu", "Cu", "Cu", "Cu", "Cu", "Cu", "Cu", "Cu", "Cu", "Ti", "Ti", "Ti", "Ti", "Ti", "Ti", "Ti", "Ti", "Ti", "Ti", "Cu", "Cu", "Cu", "Cu", "Cu", "Cu", "Cu", "Cu", "Cu", "Cu", "Cu", "Cu", "Cu", "Cu", "Cu", "Cu", "Cu", "Cu", "Cu", "Cu", "Ti", "Ti", "Ti", "Ti", "Ti", "Ti", "Ti", "Ti", "Ti", "Ti", "Cu", "Cu", "Cu", "Cu", "Cu", "Cu", "Cu", "Cu", "Cu", "Cu"], "cartesian_positions_angstrom": [[-3.357, 7.816, -15.905], [-0.616, 8.482, -15.896], [-2.634, 4.435, -15.856], [-1.34, 11.854, -15.856], [0.159, 5.17, -15.834], [-4.403, 10.638, -15.845], [-6.371, 6.634, -15.811], [2.151, 9.187, -15.809], [-7.097, 9.926, -15.792], [-5.115, 13.957, -15.791], [-2.439, 9.732, -14.553], [-1.639, 6.459, -14.573], [-4.402, 5.739, -14.436], [0.33, 10.428, -14.46], [-3.288, 12.763, -14.368], [-0.854, 3.166, -14.396], [-5.244, 8.74, -14.349], [-8.084, 7.952, -14.361], [1.106, 7.2, -14.374], [-6.077, 11.964, -14.362], [-2.615, 4.4, -12.807], [-1.458, 11.682, -12.784], [-4.164, 10.739, -12.689], [-0.831, 8.454, -12.677], [0.033, 5.249, -12.729], [-3.263, 7.654, -12.678], [-5.117, 14.014, -12.673], [-7.046, 9.952, -12.688], [2.12, 9.211, -12.62], [-6.244, 6.773, -12.591], [0.238, 10.438, -11.901], [-4.296, 5.638, -11.895], [-3.28, 12.76, -11.71], [-5.133, 8.743, -11.687], [-0.837, 3.224, -11.747], [-8.094, 7.98, -11.705], [0.982, 7.238, -11.744], [-6.091, 11.997, -11.692], [-2.049, 9.575, -10.181], [-1.956, 6.46, -10.219], [-6.022, 6.319, -9.747], [2.006, 9.702, -9.761], [-5.996, 10.173, -9.672], [1.999, 5.897, -9.7], [-3.87, 10.061, -8.335], [-0.113, 10.014, -8.358], [-0.131, 6.003, -8.354], [-3.889, 6.049, -8.361], [-4.004, 14.064, -8.184], [-0.011, 1.991, -8.199], [0.004, 12.044, -7.078], [-3.979, 8.02, -7.026], [-0.03, 8.034, -7.033], [-3.963, 12.02, -6.964], [-0.044, 4.042, -6.98], [0.001, 0.007, -6.891], [-1.964, 12.043, -5.692], [-5.977, 8.024, -5.688], [2.005, 4.012, -5.714], [1.966, 8.025, -5.688], [-2.039, 4.006, -5.696], [-2.003, 8.024, -5.688], [-2.006, 10.03, -4.14], [-6.018, 6.018, -4.14], [-6.018, 10.03, -4.14], [2.006, 6.018, -4.14], [2.006, 10.03, -4.14], [-2.006, 6.018, -4.14], [0.0, 10.03, -2.588], [-4.012, 6.018, -2.588], [-4.012, 10.03, -2.588], [-4.012, 14.041, -2.588], [0.0, 2.006, -2.588], [0.0, 6.018, -2.588], [0.0, 12.035, -1.294], [-4.012, 8.024, -1.294], [-4.012, 12.035, -1.294], [0.0, 0.0, -1.294], [0.0, 4.012, -1.294], [0.0, 8.024, -1.294], [-2.006, 12.035, 0.0], [-6.018, 8.024, 0.0], [2.006, 4.012, 0.0], [2.006, 8.024, 0.0], [-2.006, 4.012, 0.0], [-2.006, 8.024, 0.0], [-2.006, 10.03, 1.552], [-6.018, 6.018, 1.552], [-6.018, 10.03, 1.552], [2.006, 6.018, 1.552], [2.006, 10.03, 1.552], [-2.006, 6.018, 1.552], [0.0, 10.03, 3.104], [-4.012, 6.018, 3.104], [-4.012, 10.03, 3.104], [-4.012, 14.041, 3.104], [0.0, 2.006, 3.104], [0.0, 6.018, 3.104], [0.0, 12.035, 4.398], [-4.012, 8.024, 4.398], [-4.012, 12.035, 4.398], [0.0, 0.0, 4.398], [0.0, 4.012, 4.398], [0.0, 8.024, 4.398], [-2.046, 11.914, 5.754], [-6.013, 8.114, 5.77], [2.0, 3.945, 5.711], [2.03, 8.116, 5.665], [-1.98, 3.904, 5.672], [-2.031, 8.052, 5.66], [-2.131, 5.967, 7.023], [1.98, 6.054, 7.083], [-2.19, 14.013, 7.151], [-1.627, 2.007, 7.362], [-2.055, 9.893, 7.428], [-5.718, 10.113, 7.574], [0.217, 9.752, 8.609], [-0.104, 5.947, 8.642], [-4.115, 5.56, 8.672], [-4.162, 14.324, 8.769], [0.047, 2.235, 9.466], [-3.317, 9.126, 9.675], [0.644, 7.819, 9.859], [-2.224, 6.979, 9.906], [-4.95, 7.414, 9.917], [-0.105, 11.567, 9.985], [-7.55, 8.018, 10.338], [-5.586, 10.126, 10.423], [0.294, 4.43, 10.447], [-4.92, 12.876, 10.525], [2.22, 8.086, 11.602], [-1.651, 10.724, 11.643], [-2.508, 3.41, 11.694], [-0.704, 7.384, 11.767], [-2.575, 13.663, 11.719], [-3.651, 6.586, 11.816], [-0.469, 2.1, 12.123], [-2.655, 8.693, 12.372], [-5.671, 7.885, 12.552], [0.309, 9.469, 12.571], [1.188, 5.893, 12.611], [-1.631, 5.386, 12.651], [-3.71, 11.672, 12.586], [-0.563, 12.584, 12.703], [-4.248, 14.843, 12.872], [-6.165, 10.739, 12.93], [-2.627, 3.34, 14.266], [-1.598, 10.635, 14.272], [-0.736, 7.47, 14.275], [2.051, 8.224, 14.271], [-3.576, 6.706, 14.303], [-2.446, 13.634, 14.35], [0.087, 4.038, 14.376], [-4.466, 9.619, 14.399], [-7.242, 8.897, 14.472], [-5.281, 12.781, 14.495], [-1.714, 5.447, 15.689], [0.275, 9.478, 15.711], [-0.432, 12.731, 15.693], [-2.462, 8.756, 15.768], [1.014, 6.163, 15.742], [-4.278, 14.844, 15.787], [-3.509, 11.5, 15.804], [-5.534, 7.501, 15.804], [-0.974, 2.115, 15.849], [-6.253, 10.796, 15.955], [0.019, 4.152, 17.04], [2.016, 8.137, 17.012], [-0.709, 7.469, 16.987], [-2.715, 3.468, 16.994], [-1.441, 10.806, 16.989], [-4.52, 9.44, 17.063], [-3.451, 6.782, 16.982], [-2.525, 13.471, 17.014], [-5.268, 12.826, 17.087], [-7.275, 8.769, 17.103], [1.014, 6.141, 18.399], [-0.988, 2.12, 18.429], [0.294, 9.481, 18.38], [-1.723, 5.472, 18.385], [-0.473, 12.756, 18.366], [-3.493, 11.523, 18.41], [-2.467, 8.739, 18.397], [-5.494, 7.499, 18.422], [-4.269, 14.808, 18.435], [-6.277, 10.796, 18.48], [0.009, 4.134, 19.814], [2.018, 8.129, 19.803], [-0.707, 7.477, 19.795], [-2.721, 3.475, 19.787], [-1.425, 10.849, 19.795], [-4.541, 9.422, 19.83], [-3.429, 6.835, 19.805], [-2.542, 13.44, 19.813], [-5.271, 12.806, 19.823], [-7.276, 8.776, 19.831], [1.023, 6.121, 21.047], [-0.981, 2.112, 21.049], [0.29, 9.478, 21.022], [-1.719, 5.469, 21.035], [-0.429, 12.867, 21.017], [-3.551, 11.444, 21.039], [-2.43, 8.842, 21.032], [-5.55, 7.434, 21.052], [-4.266, 14.808, 21.059], [-6.271, 10.798, 21.076], [0.016, 4.116, 22.454], [2.024, 8.124, 22.437], [-0.717, 7.45, 22.427], [-2.727, 3.448, 22.411], [-1.483, 10.761, 22.418], [-4.493, 9.544, 22.476], [-3.486, 6.754, 22.44], [-2.496, 13.556, 22.449], [-5.261, 12.821, 22.466], [-7.266, 8.811, 22.47], [1.026, 6.111, 23.834], [-0.994, 2.104, 23.831], [0.276, 9.437, 23.765], [-1.741, 5.428, 23.803], [-0.45, 12.83, 23.781], [-3.52, 11.511, 23.845], [-2.444, 8.8, 23.814], [-5.532, 7.498, 23.854], [-4.253, 14.856, 23.841], [-6.253, 10.843, 23.858]]}}], "notes_on_the_results": {"notes": ["in cells 1 and 2 the two interfaces together are rich in the semiconductor's anions, as the search could choose among a face's endings and add atoms; a real contact with fewer to draw on could have another barrier", "in all of its cells the two crystals have mixed, so the interface isn't abrupt: the barrier there is that of the mixed layer found, and not of the contact's own crystal and face, and the interface energy includes the heat of that reaction, as far as this thin cell and short search let it go", "the search could add or remove atoms at the chemical potentials given, as if from a reservoir, and the interface energy includes what that gained; had the two crystals been their only source, with pure elements left over or the alloy's proportions shifted, the same cells would give −0.07 J/m², or less if those elements reacted in turn", "along (001) this ordered alloy is a stack of pure planes, and the search tried only three of each face's four endings, so which parent compound's layer meets the contact, and a surplus of up to a plane, may come from that limit or from only a slight preference"]}, "run_times": ["structure search with the learned potential PET-MAD, 3 runs (184 to 226 atoms): 1,184 to 1,643 s each on 16 vCPUs (AMD EPYC).", "r²SCAN relaxation in our DFT code (184 atoms): 240 s on 16 vCPUs (AMD EPYC).", "r²SCAN single point in our DFT code (184 atoms): 505 s on 60 vCPUs (AMD EPYC).", "r²SCAN relaxation in our DFT code (226 atoms): 129 s on 60 vCPUs (AMD EPYC).", "r²SCAN single point in our DFT code (226 atoms): 272 s on 60 vCPUs (Intel Xeon)."]}